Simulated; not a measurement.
{"formula": "Dy2Te5O13", "space_group": "P-1", "property": "electric field gradients and quadrupole couplings", "method": {"name": "r²SCAN+rVV10", "program": "our DFT code", "known_error": "In our tests on 74 crystals, 83 quadrupole couplings of various elements lay typically 10% from the measured ones, and within 25% four times in five, though small ones can be far off."}, "notes": ["The gradients are for atoms at rest. Vzz is the tensor's principal value of largest size. A coupling is the size of eQVzz/h, for the isotope's tabulated quadrupole moment Q (Stone, IAEA, INDC(NDS)-0833, 2021). A site's number counts its element's sites in the structure's order.", "Spin–orbit coupling is left out, which can move the gradients at and beside Te. In our tests it moved some heavy elements' by next to nothing, and Bi's in Bi₂Se₃ by over half.", "Any hyperfine field from the 4f moments of Dy is left out.", "The remaining notes are on the crystal's structure and ground state.", "Dy is calculated as trivalent, with its 4f electrons held in the core, so their moment and levels are left out. Its PAW file is pslibrary's, regenerated with an added f projector that was set by agreement with VASP.", "The gap in r²SCAN+rVV10 is usually too narrow, but the 4f levels that are left out, above all Pr's and Tb's, can really lie inside a wide gap, and make the real one narrower still.", "The ground state's values with spin–orbit coupling are our DFT code's without it, plus the changes that VASP finds in r²SCAN, since our DFT code can't add it with our PAW files that hold 4f electrons in the core."], "caution": "Some of these results are doubtful; see the notes after them.", "values": {"sites": {"Dy1": {"Vzz_1e21_V_per_m2": null}, "Dy2": {"Vzz_1e21_V_per_m2": null}, "Te1": {"Vzz_1e21_V_per_m2": -50.5, "asymmetry": 0.41}, "Te2": {"Vzz_1e21_V_per_m2": -49.6, "asymmetry": 0.41}, "Te3": {"Vzz_1e21_V_per_m2": -49.6, "asymmetry": 0.14}, "Te4": {"Vzz_1e21_V_per_m2": -48.3, "asymmetry": 0.19}, "Te5": {"Vzz_1e21_V_per_m2": -52.8, "asymmetry": 0.38}, "O1": {"Vzz_1e21_V_per_m2": 10.6, "asymmetry": 0.02, "Vzz_axis": "towards a neighbouring Te", "isotope": "17O", "quadrupole_coupling_size_MHz": 6.57, "highest_NQR_line_MHz": 1.97}, "O2": {"Vzz_1e21_V_per_m2": 8.64, "asymmetry": 0.31, "Vzz_axis": "towards a neighbouring Te", "isotope": "17O", "quadrupole_coupling_size_MHz": 5.35, "highest_NQR_line_MHz": 1.58}, "O3": {"Vzz_1e21_V_per_m2": 10.5, "asymmetry": 0.32, "Vzz_axis": "towards a neighbouring Te", "isotope": "17O", "quadrupole_coupling_size_MHz": 6.47, "highest_NQR_line_MHz": 1.9}, "O4": {"Vzz_1e21_V_per_m2": 13.1, "asymmetry": 0.58, "Vzz_axis": "at 24° to its shortest bond (to Te)", "isotope": "17O", "quadrupole_coupling_size_MHz": 8.14, "highest_NQR_line_MHz": 2.31}, "O5": {"Vzz_1e21_V_per_m2": 10.1, "asymmetry": 0.18, "Vzz_axis": "towards a neighbouring Te", "isotope": "17O", "quadrupole_coupling_size_MHz": 6.25, "highest_NQR_line_MHz": 1.86}, "O6": {"Vzz_1e21_V_per_m2": 9.33, "asymmetry": 0.11, "Vzz_axis": "towards a neighbouring Te", "isotope": "17O", "quadrupole_coupling_size_MHz": 5.78, "highest_NQR_line_MHz": 1.73}, "O7": {"Vzz_1e21_V_per_m2": 11.1, "asymmetry": 0.18, "Vzz_axis": "towards a neighbouring Te", "isotope": "17O", "quadrupole_coupling_size_MHz": 6.84, "highest_NQR_line_MHz": 2.04}, "O8": {"Vzz_1e21_V_per_m2": 10.4, "asymmetry": 0.19, "Vzz_axis": "towards a neighbouring Te", "isotope": "17O", "quadrupole_coupling_size_MHz": 6.44, "highest_NQR_line_MHz": 1.92}, "O9": {"Vzz_1e21_V_per_m2": 11.2, "asymmetry": 0.29, "Vzz_axis": "towards a neighbouring Te", "isotope": "17O", "quadrupole_coupling_size_MHz": 6.94, "highest_NQR_line_MHz": 2.05}, "O10": {"Vzz_1e21_V_per_m2": 9.82, "asymmetry": 0.25, "Vzz_axis": "towards a neighbouring Te", "isotope": "17O", "quadrupole_coupling_size_MHz": 6.08, "highest_NQR_line_MHz": 1.8}, "O11": {"Vzz_1e21_V_per_m2": 10.5, "asymmetry": 0.37, "Vzz_axis": "at 14° to its shortest bond (to Te)", "isotope": "17O", "quadrupole_coupling_size_MHz": 6.51, "highest_NQR_line_MHz": 1.9}, "O12": {"Vzz_1e21_V_per_m2": 10.8, "asymmetry": 0.35, "Vzz_axis": "at 15° to its shortest bond (to Te)", "isotope": "17O", "quadrupole_coupling_size_MHz": 6.67, "highest_NQR_line_MHz": 1.95}, "O13": {"Vzz_1e21_V_per_m2": 11.1, "asymmetry": 0.07, "Vzz_axis": "towards a neighbouring Te", "isotope": "17O", "quadrupole_coupling_size_MHz": 6.85, "highest_NQR_line_MHz": 2.05}}}, "structure": {"cell": {"a": 6.933, "b": 8.575, "c": 10.477, "alpha": 88.89, "beta": 86.71, "gamma": 74.99}, "sites": [["Dy", "2i", 0.0034, 0.2652, 0.2636], ["Dy", "2i", 0.4474, 0.4721, 0.3205], ["Te", "2i", 0.1237, 0.3464, 0.6071], ["Te", "2i", 0.1556, 0.8056, 0.1354], ["Te", "2i", 0.2743, 0.3944, 0.9815], ["Te", "2i", 0.2916, 0.8811, 0.4708], ["Te", "2i", 0.4321, 0.9039, 0.8038], ["O", "2i", 0.0466, 0.3494, 0.063], ["O", "2i", 0.0595, 0.0175, 0.1915], ["O", "2i", 0.0609, 0.8195, 0.5319], ["O", "2i", 0.0624, 0.2686, 0.7805], ["O", "2i", 0.1217, 0.49, 0.3933], ["O", "2i", 0.2361, 0.4946, 0.6844], ["O", "2i", 0.3113, 0.7338, 0.7911], ["O", "2i", 0.3299, 0.7427, 0.2688], ["O", "2i", 0.3339, 0.2231, 0.2777], ["O", "2i", 0.3353, 0.514, 0.1149], ["O", "2i", 0.3412, 0.9835, 0.6252], ["O", "2i", 0.4606, 0.1928, 0.0175], ["O", "2i", 0.4649, 0.6733, 0.4963]], "relaxed_in": "r²SCAN+rVV10", "starting_structure": "a measured one from the Crystallography Open Database"}, "ground_state": {"method": "r²SCAN+rVV10", "program": "our DFT code", "energy_above_hull_meV_per_atom": 7, "magnetic_order_without_4f_moments": "none"}, "notes_on_the_results": {"notes": ["In 10²¹ V/m², Vzz comes out as −12.5 (asymmetry 0.56) at Dy1 and −11.5 (asymmetry 0.66) at Dy2. That isn't given as a value, since the 4f electrons are frozen as a round shell, which leaves out their own gradient.", "By Löwdin's projections, O13's p orbital along the axis of Vzz holds 1.47 electrons, and the two across it 1.78 each on average; O4's p orbital along the axis of Vzz holds 1.44 electrons, and the two across it 1.81 each on average; O9's p orbital along the axis of Vzz holds 1.47 electrons, and the two across it 1.78 each on average. These counts move charge from anions to cations, so they compare only between sites with like neighbours, and to about 0.03 electron. In our tests such counts followed large changes of a gradient, but not always those of about 10%."]}, "run_times": {"this_property": ["Our DFT code, r²SCAN+rVV10 single point with electric field gradients (40 atoms, 72 k-points): 53 s on 16 vCPUs (AMD EPYC).", "Our DFT code, r²SCAN+rVV10 single point (40 atoms, 72 k-points): 64 s on 16 vCPUs (AMD EPYC).", "Together these used 31 vCPU-minutes."]}}